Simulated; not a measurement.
{"formula": "YbOCl", "space_group": "R-3m", "property": "band gap", "method": {"name": "HSE06, without phonons or spin–orbit coupling", "program": "dft", "known_error": "We have no test on such magnets, and in our tests on 44 magnetic insulators of 3d metals HSE06 missed the measured gap by 0.7 eV on average."}, "notes": ["The least direct gap is taken within one spin.", "HSE06's band edges were sought on its k-mesh, at points where the ground state's bands lie at or near their edges, and where its own levels pointed to a narrower gap. So a place that symmetry doesn't fix is usually taken from those bands, and is only rough.", "Spin–orbit coupling, which is left out, splits a partly filled f shell, and may change this gap markedly.", "Coordinates of k are in the reciprocal axes of the conventional cell.", "The remaining notes are on the crystal's structure and ground state.", "r²SCAN binds trivalent Yb too weakly, by about 0.6 eV for each Yb atom beyond its usual error, and divalent YbCl₂ by 0.4, in our tests against measurement. It also puts Yb's filled 4f levels too high, which narrows the gap of a compound of divalent Yb or closes it.", "r²SCAN+rVV10 can choose the wrong magnetic order, or give one to a crystal that really has none."], "caution": "The crystal's structure or ground state is in some doubt; see the notes after the results.", "structure": {"cell": {"a": 3.71, "c": 27.546}, "sites": [["Yb", "6c", 0, 0, 0.1157], ["O", "6c", 0, 0, 0.1968], ["Cl", "6c", 0, 0, 0.3872]], "relaxed_in": "r²SCAN+rVV10", "starting_structure": "a calculated one from the Materials Project"}, "values": {"band_gap_eV": 4.34, "gap_type": "indirect, but nearly direct", "valence_top_at": "Γ", "conduction_bottom_at": "near k = (0.4, 0, 1)", "least_direct_gap_eV": 4.35, "least_direct_gap_at": "Γ", "band_gap_with_spin_orbit_eV": null}, "ground_state": {"method": "r²SCAN+rVV10", "program": "dft", "energy_above_hull_meV_per_atom": 0, "band_gap_eV": 0.6, "band_gap_with_spin_orbit_eV": 0.57, "magnetic_order": "ferromagnetic", "kind_of_order_is_decided_in_this_method": false}, "notes_on_the_results": {"notes": ["Both edges belong to the minority spin.", "HSE06 with spin–orbit coupling isn't set up here for magnets. The change that the coupling makes in r²SCAN+rVV10 would leave a gap of 4.31 eV, but what it does to this partly filled shell there needn't hold in HSE06.", "The remaining notes are on the crystal's structure and ground state.", "Only estimates put some other structures of this formula higher, so one may still be lower. They rest partly on a stored DFT result in the DFT code's r²SCAN, shifted by a fit to the scale of the DFT code's r²SCAN+rVV10, and partly on a structure that a learned potential relaxed, and DFT didn't.", "The magnetic order is undecided, since the lowest states are too close to rank with confidence.", "The gap depends on the order: in r²SCAN+rVV10 and on the same k-points, another state, with opposed spins and no net moment, has a gap that is 0.08 eV wider."]}, "run_times": {"this_property": ["HSE06 single point with band energies (6 atoms, 100 k-points, bands at 4 k-points, spin-polarised): 72 s on 16 vCPUs (AMD EPYC)."]}}